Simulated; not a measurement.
{"formula": "MgGeN2", "space_group": "Pna2_1", "property": "relaxed structure and formation energy", "method": {"name": "r²SCAN", "program": "dft", "known_error": "On compounds other than oxides and halides in our tests, it missed measured formation enthalpies by 0.06 eV per atom and volumes by 1.6% on average. Its competing phases and elements may have used one too. Put on one zero, their energies agreed within 0.13 meV per atom in nine of ten, but about one magnetic run in fifty ended in another state."}, "notes": ["A learned potential took the relaxation's first steps, and DFT finished it. No distortion of lower symmetry was looked for, except any that an order of spins or orbitals brings, so the crystal may be unstable against one.", "The hull is built from a list of measured and predicted phases of these elements, in the same method. Most of those were relaxed by a learned potential and then loosely by DFT, which in a few left the potential's cell as it was.", "A label such as N1 counts that element's sites, in the structure's order.", "The formation energy is relative to hcp Mg, diamond Ge and N₂ molecules.", "The gap in r²SCAN is typically 20 to 30% too narrow, by our tests."], "structure": {"cell": {"a": 5.497, "b": 6.606, "c": 5.171}, "sites": [["Mg", "4a", 0.0849, 0.1234, 0], ["Ge", "4a", 0.0736, 0.6258, 0.0078], ["N", "4a", 0.0598, 0.6066, 0.3673], ["N", "4a", 0.1006, 0.1439, 0.406]], "relaxed_in": "r²SCAN", "before_relaxation": {"source": "a calculated one from the Materials Project", "space_group": "Pna2_1", "cell": {"a": 5.501, "b": 6.609, "c": 5.174}, "sites": [["Mg", "4a", 0.0853, 0.123, 0], ["Ge", "4a", 0.0735, 0.6258, 0.0079], ["N", "4a", 0.0597, 0.6067, 0.3674], ["N", "4a", 0.1007, 0.1439, 0.406]]}}, "values": {"formation_energy_eV_per_atom": -0.734, "energy_above_hull_meV_per_atom": 0, "cohesive_energy_eV_per_atom": 4.53, "band_gap_eV": 3.35, "gap_is_direct": true, "least_direct_gap_eV": 3.35, "density_g_per_cm3": 4.42, "volume_Å3_per_atom": 11.74, "magnetic_order": "none", "dimensions_of_bonding": 3, "is_polar": true, "nearest_neighbours_Å": {"Ge–N": 1.85, "Mg–N": 2.07}, "neighbours": {"Mg": "4 N (2 at 2.07, 1 at 2.10 and 1 at 2.11 Å) [MgN₄ tetrahedron, angles 107 to 118°]", "Ge": "4 N (1 at 1.85, 1 at 1.86 and 2 at 1.87 Å) [GeN₄ tetrahedron]", "N1": "2 Ge at 1.85 and 1.86 Å (118° apart) and 2 Mg at 2.07 Å", "N2": "2 Ge at 1.87 Å (118° apart) and 2 Mg at 2.10 and 2.11 Å"}, "shortest_distances_of_other_pairs_Å": {"Mg–Ge": 3.15, "Ge–Ge": 3.18, "Mg–Mg": 3.2}, "lowest_mixture_of_other_formulas": [{"formula": "Ge3N4", "space_group": "P6_3/m", "share_of_atoms": 0.583, "formation_energy_eV_per_atom": -0.164, "structure_is_from": "the Materials Project"}, {"formula": "Mg3N2", "space_group": "Ia-3", "share_of_atoms": 0.417, "formation_energy_eV_per_atom": -0.922, "structure_is_from": "the Materials Project"}], "energy_above_that_mixture_meV_per_atom": -255}, "measured": ["Measured on MgGeN2 (Pna21): band gap 4.28 eV (film, optical transmittance).", "Measured: density 4.41 g/cm³ (X-ray density, X-ray powder diffraction)."], "notes_on_the_results": {"notes": ["Through its 4 N, Mg shares corners with 4 Mg (Mg–N–Mg 99 to 102°) and 8 Ge. Through its 4 N, Ge shares corners with 8 Mg and 4 Ge (Ge–N–Ge 118°).", "An estimate puts this formula's other structure higher. It rests on a stored DFT result in the DFT code's r²SCAN+rVV10, shifted by a fit to the scale of the DFT code's r²SCAN. Only the shift depends on a structure that a learned potential relaxed. The nearest is in space group I-42d, and is estimated to lie about 35 meV per atom higher.", "The relaxed crystal is itself among the listed phases, one from the Materials Project, and the Materials Project or the COD lists a sample in its space group.", "No moments survive from a start with parallel spins.", "The band gap is direct, at Γ."]}, "run_times": {"relaxation_and_ground_state": ["r²SCAN single point, 2 runs (16 atoms): 24 s (200 k-points) and 28 s (48 k-points, spin-polarised) on 4 vCPUs (AMD EPYC).", "r²SCAN relaxation (16 atoms, 48 k-points, 5 steps): 8 s on 4 vCPUs (AMD EPYC).", "r²SCAN single point with band energies, 2 runs (16 atoms, 54 k-points): 5 s (bands at 4 k-points) and 12 s (bands at 63 k-points) on 4 vCPUs (AMD EPYC).", "Together these used 5.1 vCPU-minutes."]}}